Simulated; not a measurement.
{"formula": "Zr7Te", "space_group": "Fm-3m", "property": "relaxed structure and formation energy", "method": {"name": "r²SCAN", "program": "dft", "known_error": "On alloys and other crystals with few anions or none in our tests, it missed measured formation enthalpies by 0.05 eV per atom and volumes by 1.5% on average. Its competing phases and elements may have used one too. Put on one zero, their energies agreed within 0.13 meV per atom in nine of ten, but about one magnetic run in fifty ended in another state."}, "notes": ["A learned potential took the relaxation's first steps, and DFT finished it. No distortion of lower symmetry was looked for, except any that an order of spins or orbitals brings, so the crystal may be unstable against one.", "The values with spin–orbit coupling rest on a further run, with no atom moved. All the others leave it out.", "The hull is built from a list of measured and predicted phases of these elements, in the same method. Most of those were relaxed by a learned potential and then loosely by DFT, which in a few left the potential's cell as it was.", "In our tests the cohesive energies of 22 transition metals missed by 0.4 eV per atom on average, and a compound carries its elements' errors in proportion.", "The states at the Fermi level are averaged over about 0.1 eV.", "A label such as Zr1 counts that element's sites, in the structure's order.", "The formation energy is relative to ω-Zr (lower in r²SCAN than its usual form) and trigonal Te.", "Our list of phases has no other structure of this formula, so none was compared."], "caution": "Some of these results are doubtful; see the notes after them.", "values": {"formation_energy_eV_per_atom": -0.181, "energy_above_hull_meV_per_atom": 108, "cohesive_energy_eV_per_atom": 5.44, "band_gap_eV": 0.0, "states_at_fermi_level_per_eV_per_atom": 0.98, "unenhanced_sommerfeld_coefficient_mJ_per_K2_per_mol_of_atoms": 2.31, "density_g_per_cm3": 7.03, "volume_Å3_per_atom": 22.62, "magnetic_order": "none", "list_of_orders": [{"order": "parallel spins", "energy_meV_per_magnetic_atom": -1.6}, {"order": "no moments", "energy_meV_per_magnetic_atom": 0}], "formation_energy_with_spin_orbit_eV_per_atom": -0.178, "band_gap_with_spin_orbit_eV": 0.0, "states_at_fermi_level_with_spin_orbit_per_eV_per_atom": 0.98, "dimensions_of_bonding": 3, "is_polar": false, "nearest_neighbours_Å": {"Zr–Te": 3.17, "Zr–Zr": 3.17}, "neighbours": {"Zr1": "12 Zr at 3.17 Å [cuboctahedron]", "Zr2": "10 Zr at 3.17 Å and 2 Te at 3.17 Å", "Te": "12 Zr at 3.17 Å [TeZr₁₂ cuboctahedron]"}, "lowest_mixture_of_other_formulas": [{"formula": "Zr3Te", "space_group": "I-4", "share_of_atoms": 0.5, "formation_energy_eV_per_atom": -0.577, "structure_is_from": "the Materials Project"}, {"formula": "Zr", "share_of_atoms": 0.5}], "energy_above_that_mixture_meV_per_atom": 108}, "structure": {"cell": {"a": 8.979}, "sites": [["Zr", "4a", 0, 0, 0], ["Zr", "24d", 0, 0.25, 0.25], ["Te", "4b", 0.5, 0.5, 0.5]], "relaxed_in": "r²SCAN", "before_relaxation": {"source": "a calculated one from the Alexandria database", "space_group": "Fm-3m", "cell": {"a": 8.981}, "sites": [["Zr", "4a", 0, 0, 0], ["Zr", "24d", 0, 0.25, 0.25], ["Te", "4b", 0.5, 0.5, 0.5]]}}, "notes_on_the_results": {"notes": ["This is the lowest state found from seven collinear starts. The list's distances and energies, per magnetic atom, are from rougher runs with fewer k-points, on the structure relaxed from parallel spins. With the two compared states relaxed and with the full k-points, the lowest of them loses its moments. The atoms that count as magnetic here are 1/7 of the Zr."]}, "run_times": {"relaxation_and_ground_state": ["The learned potential PET-MAD, first guess at the structure, which DFT may not use (8 atoms): 10 s on 4 vCPUs (Intel Xeon).", "r²SCAN single point, 14 runs: from 6 s (8 atoms, 6×6×6 k-mesh, light settings) to 66 s (16 atoms, 108 k-points, spin-polarised, light settings) on 4 vCPUs (AMD EPYC), summing to 3.8 min.", "r²SCAN single point (16 atoms, 108 k-points, spin-polarised, light settings): 23 s on 16 vCPUs (AMD EPYC).", "r²SCAN relaxation (8 atoms, 6×6×6 k-mesh, 4 steps): 8 s on 4 vCPUs (AMD EPYC).", "r²SCAN single point with band energies (8 atoms, 6×6×6 k-mesh, bands at 68 k-points): 10 s on 4 vCPUs (AMD EPYC).", "r²SCAN single point with density of states (8 atoms, 5×5×5 k-mesh, 10×10×10 k-mesh for the density of states): 7 s on 4 vCPUs (AMD EPYC).", "r²SCAN+SOC single point with density of states (8 atoms, 5×5×5 k-mesh, 10×10×10 k-mesh for the density of states): 8 s on 16 vCPUs (AMD EPYC).", "Together these used 26 vCPU-minutes."]}}